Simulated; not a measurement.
{"formula": "InGa3As4", "space_group": "P-43m", "property": "doping limits", "method": {"name": "r²SCAN+rVV10 supercells of the charged native defects, at one k-point, corrected for their size, and set against HSE06's band edges", "program": "VASP 6.6.1, with our DFT code for the band edges and the permittivity, and pydefect 0.10.1 for the correction", "known_error": "Where two crystals' limits differed by 0.75 eV or more, the one with the lower value had reached the higher measured carrier density in 26 of 26 p-type pairs, mostly against three oxides, and 36 of 47 n-type ones, and in wide gaps the limits can be too hopeful by 0.7 eV or more."}, "notes": ["The limits are from vacancies of In, Ga and As; interstitial In, Ga and As; the antisites As on Ga, As on In, Ga on As, Ga on In, In on As and In on Ga. Net charges are in brackets, with any spin. With its electrons paired, each is taken at its usual charges, or, if it has none, at growing charges of both signs, up to one that is too great for it, and beyond 4 only as far as its ions' full charges lead. Unpaired electrons are tried where one of those states has a level for them. A listed state needn't be the defect's stable one anywhere in the gap, and at a high charge may include carriers that the host traps beside it. The supercell has 48 atoms, and its images lie 10.0 Å apart. There, at one mean-value k-point, away from Γ, VASP relaxed 55 defect structures with PBEsol, and then, with r²SCAN+rVV10, each defect's best at each charge that it held. A relaxation stops, often at its first step in the second functional, once it is predicted to gain under 4 meV more in the first or 8 meV in the second, and that gain is counted. One that runs out of steps may have up to 50 meV left. The size correction (after Kumagai and Oba) uses a static permittivity of 14.3.", "A limit is the Fermi level at which the first of these native defects costs nothing, and says nothing of whether a dopant dissolves or is shallow."], "caution": "The crystal's structure or ground state is in some doubt; see the notes after the results.", "values": {"host_band_gap_eV": 1.0, "p_type_limit_above_valence_band_eV": -0.71, "n_type_limit_below_conduction_band_eV": -0.61, "growth_for_these_limits": "the best for each doping"}, "structure": {"cell": {"a": 5.757}, "sites": [["In", "1a", 0, 0, 0], ["Ga", "3c", 0, 0.5, 0.5], ["As", "4e", 0.2596, 0.2596, 0.2596]], "relaxed_in": "r²SCAN+rVV10", "starting_structure": "an ordered model of a disordered alloy, made by putting other elements into a structure from the Materials Project or the Crystallography Open Database and relaxing it with the learned potential PET-OMat"}, "ground_state": {"method": "r²SCAN+rVV10", "program": "our DFT code", "energy_above_hull_meV_per_atom": 20, "magnetic_order": "none"}, "notes_on_the_results": {"notes": ["Aligned by the mean electrostatic potential, HSE06's valence-band top lies 0.15 eV below r²SCAN+rVV10's, and its conduction-band bottom 0.24 eV above r²SCAN+rVV10's, whose gap is 0.61 eV with the supercell's settings. The chemical potentials are bounded by the crystal's competing phases, calculated in our DFT code with r²SCAN+rVV10 at 0 K. Any lower form of its own formula is ignored. These energies put the crystal 20 meV per atom above its competing phases of other formulas, which is within the functional's error, so it is taken as level with them, which narrows the chemical potentials' range or fixes them.", "p-type limit: −0.71 eV, counted from the valence-band top into the gap, and so inside the band. Only with the Fermi level there would interstitial Ga (3+) and As on In (2+) cost nothing. This is with chemical potentials, counted from the elements at 0 K, of −0.14 eV for In, −0.30 eV for Ga and −0.58 eV for As, in equilibrium with solid GaAs from the Materials Project and solid InAs from the Materials Project.", "In that growth, with the Fermi level at the valence-band top, the formation energies, in the order in which the donors would pin it, are 2.13 eV for interstitial Ga (3+), 1.42 eV for As on In (2+), 2.49 eV for interstitial In (3+), 2.53 eV for the As vacancy (3+), 1.79 eV for As on Ga (2+), 2.11 eV for interstitial Ga (2+, spin 1/2), 2.45 eV for the As vacancy (2+, spin 1/2), 3.76 eV for interstitial As (3+), 2.61 eV for interstitial In (2+, spin 1/2), 3.49 eV for interstitial As (2+, spin 1/2), 1.88 eV for As on In (+, spin 1/2), 2.08 eV for the As vacancy (+), 2.08 eV for As on Ga (+, spin 1/2), 2.17 eV for interstitial Ga (+), 2.76 eV for interstitial As (+) and 2.98 eV for interstitial In (+). Where a defect costs more at a greater charge, by these energies it never takes that charge with the Fermi level in the gap. Interstitial Ga (3+) has 4 As at 2.45 Å.", "n-type limit: −0.61 eV, counted from the conduction-band bottom into the gap, and so inside the band. Only with the Fermi level there would the Ga vacancy (3−) and Ga on As (2−) cost nothing. This is with chemical potentials, counted from the elements at 0 K, of −0.12 eV for In, −0.29 eV for Ga and −0.60 eV for As, in equilibrium with solid GaAs from the Materials Project and solid InAs from the Materials Project.", "In that growth, with the Fermi level at the conduction-band bottom, the formation energies, in the order in which the acceptors would pin it, are 1.83 eV for the Ga vacancy (3−), 1.22 eV for Ga on As (2−), 1.93 eV for the In vacancy (3−), 2.31 eV for the As vacancy (3−), 1.88 eV for In on As (2−), 2.19 eV for the Ga vacancy (2−, spin 1/2), 2.26 eV for the As vacancy (2−, spin 1/2), 2.34 eV for the In vacancy (2−, spin 1/2), 1.40 eV for Ga on As (−, spin 1/2), 1.82 eV for In on As (−, spin 1/2), 6.34 eV for interstitial As (3−), 2.32 eV for the As vacancy (−) and 3.80 eV for interstitial As (−). Where a defect costs more at a greater charge, by these energies it never takes that charge with the Fermi level in the gap. Around the Ga vacancy (3−), its 4 nearest As (at first 2.46 Å away) move about 0.25 Å inwards.", "Interstitial As (2−), Ga on In (2−), Ga on In (−), In on Ga (2−) and In on Ga (−) are left out, since each doesn't hold that charge here, and gives electrons to the conduction band or to distant atoms. Whether a defect holds a charge was tested only in PBEsol or r²SCAN, so a state that is left out might be held with the Fermi level between r²SCAN's band edge and HSE06's. The n-type limit lies beyond r²SCAN's own band edge, so such a state could pin the Fermi level sooner. A hole or an electron in a wide orbital that is made of a band's own states is taken to move with that band's edge from r²SCAN to HSE06. The formation energies above include that change, which is 0.15 eV for interstitial As (2+, spin 1/2). Far inside a band, a charge state that wasn't calculated can form first. So may one that the defect doesn't hold at the band's edge. Such a limit can therefore be too hopeful, by up to about 1 eV.", "The remaining notes are on the crystal's structure and ground state.", "At its size, the gap in r²SCAN+rVV10 is typically 20 to 40% too narrow, by our tests, and can be under half the real one."]}, "run_times": {"this_property": ["Our DFT code, r²SCAN single point, 2 runs (8 atoms): 5 s (54 k-points) and 7 s (256 k-points) on 4 vCPUs (AMD EPYC).", "Our DFT code, r²SCAN single point with band energies, 3 runs (8 atoms): from 5 s (128 k-points, bands at 2 k-points) to 11 s (128 k-points, bands at 48 k-points) on 4 vCPUs (AMD EPYC), summing to 21 s.", "Our DFT code, HSE06 single point with band energies (8 atoms, 5×5×5 k-mesh, bands at 1 k-point): 36 s on 16 vCPUs (AMD EPYC).", "Our DFT code, r²SCAN DFPT Γ-point phonons, permittivity and Born charges with their ground state (8 atoms, 256 k-points, 256-point k-mesh for the density and further k-points of its own for the field's response): 33 s on 16 vCPUs (AMD EPYC).", "pydefect, finite-size charge corrections, 84 runs: 2 to 3 s each on 4 vCPUs, summing to 3.1 min.", "Its runs, timed or not, include those on the perfect crystal, and any on an element, but not those behind its hull of competing phases."]}}